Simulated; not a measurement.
{"property": "energy of a planar fault", "host": "Zn", "host_structure": "hcp", "fault": "extrinsic stacking fault on (0 0 0 1)", "series": ["The extrinsic stacking fault on (0 0 0 1) in hcp crystals", "Planar faults in hcp Zn"], "definition": "The energy is the excess over the perfect crystal, for each unit of the fault's area.", "method": "r²SCAN, with plane waves and PAW, in a periodic cell of 11 atoms with no vacuum, and one fault in its 27 Å. The stacking defines the structure, so none was searched for. The atoms and the cell relaxed along the normal, keeping the threefold symmetry. The plane waves faded out smoothly about a cutoff of 360 eV, with Gaussian smearing of 0.2 eV, and energies are taken to zero width. The k-mesh was 43×43×4, shifted off Γ. The DFT code's search for lower electronic states ran on each final structure, and included magnetic ones. PBEsol, RPBE and LDA repeated it as single points on r²SCAN's structures, at 300, 300 and 300 eV. The structures were scaled by 0.995 for PBEsol, 1.032 for RPBE and 0.981 for LDA, which brings the pure host to that functional's own volume. There is no spin–orbit coupling, and no vibration or temperature. Neighbours are listed out to 3.18 Å, or to 1.22 times the nearest one's distance if that is more.", "known_errors": "Against measured intrinsic faults in eight fcc metals, three of them from compilations, the median error was 7% (11 mJ/m²) in r²SCAN, 9% in PBEsol and 21% in RPBE. Other stackings weren't checked, nor any hcp metal but Co. Cells half as long again moved 14 faults' energies by 1.2 mJ/m² (0.5%) on average, and at most by 9 (2.5%). A metal's expansion is an estimate, corrected by its leftover stress and a guessed stiffness, and can differ by 0.05 Å from its relaxed structure's.", "fault_energy_mJ_per_m2": {"r2SCAN": 192, "PBEsol": 202, "RPBE": 128, "LDA": 210}, "agreement": "The methods agree on the sign. They span 82, or 45% of their mean size.", "at_the_fault_r2SCAN": {"energy_for_each_cell_of_the_plane_meV": 70.2, "area_of_that_cell_ang2": 5.87, "expansion_along_the_normal_ang": 0.21, "before_relaxing_mJ_per_m2": 208, "layers_by_cubic_or_hexagonal_stacking": "hhhhccchhhh", "nearest_inequivalent_atoms": [{"element": "Zn", "height_ang": -5.06, "stacking": "hexagonal", "neighbours_ang": "6 Zn at 2.604, 3 Zn at 2.878, 3 Zn at 2.915", "bader_charge_e": 0.0}, {"element": "Zn", "height_ang": -2.56, "stacking": "cubic", "neighbours_ang": "6 Zn at 2.604, 3 Zn at 2.915, 3 Zn at 2.971", "bader_charge_e": 0.0}, {"element": "Zn", "height_ang": 0.0, "stacking": "cubic", "neighbours_ang": "6 Zn at 2.604, 6 Zn at 2.971", "bader_charge_e": 0.0}]}, "perfect_crystal_r2SCAN": {"space_group": "P6_3/mmc (194)", "unstrained_cell_to_which_the_indices_refer": {"a_ang": 2.604, "b_ang": 2.604, "c_ang": 4.93, "alpha": 90.0, "beta": 90.0, "gamma": 120.0}, "bulk_modulus_at_fixed_shape_and_sites_GPa": 91, "atoms": [{"element": "Zn", "neighbours_ang": "6 Zn at 2.604, 6 Zn at 2.887", "bader_charge_e": 0.0}]}, "structure_r2SCAN": {"space_group": "P-3m1 (164)", "cell_ang": [[2.604, 0.0, 0.0], [1.302, 2.255, 0.0], [0.0, 0.0, 27.325]], "atoms_ang": ["Zn 0.000 0.000 -0.106", "Zn 2.604 1.504 2.355", "Zn 0.000 0.000 4.811", "Zn 2.604 1.504 7.265", "Zn 0.000 0.000 9.762", "Zn 1.302 0.752 12.324", "Zn 2.604 1.504 14.887", "Zn 0.000 0.000 17.384", "Zn 2.604 1.504 19.838", "Zn 0.000 0.000 22.294", "Zn 2.604 1.504 24.755"]}, "run_times": ["r²SCAN relaxation of the perfect crystal, in the DFT code (2 atoms): 13 s on 8 vCPUs (AMD EPYC).", "r²SCAN relaxation of a fault, with single points of it and of the perfect crystal, in the DFT code (11 atoms): 286 s on 16 vCPUs (AMD EPYC 9755).", "PBEsol search for the perfect crystal's volume, in the DFT code (2 atoms): 23 s on 8 vCPUs (Intel Xeon).", "PBEsol single points on r²SCAN's structures, in the DFT code (11 atoms): 106 s on 16 vCPUs (Intel Xeon Platinum 8375C).", "RPBE search for the perfect crystal's volume, in the DFT code (2 atoms): 33 s on 8 vCPUs (Intel Xeon).", "RPBE single points on r²SCAN's structures, in the DFT code (11 atoms): 58 s on 16 vCPUs (Intel Xeon 6975P-C).", "LDA search for the perfect crystal's volume, in the DFT code (2 atoms): 23 s on 8 vCPUs (Intel Xeon).", "LDA single points on r²SCAN's structures, in the DFT code (11 atoms): 66 s on 16 vCPUs (AMD EPYC 9755)."]}